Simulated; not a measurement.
{"step": "CH3CCHC(CH3)O* → CH3CCHCCH3* + O*", "face": "IrAl(110)", "about": "Part of a network of reactions for the thermal atomic layer deposition of IrAl on itself. The slab was cut from the crystal at rev-vdW-DF2's lattice (a = 3.006 Å), and is 6.5 Å thick, with its lowest 50% of atoms held and Al and Ir outermost. In rev-vdW-DF2 it had the lowest surface energy, by only 1 to 3%, of 8 endings of 5 low-index faces that aren't polar, each in its smallest cell, at chemical potentials midway between those of the film's equilibria with its two neighbouring solids. In rev-vdW-DF2's tests of this slab with Cl, CO and an adatom, a finer k-mesh than the energies' moved an energy of adsorption by up to 0.04 eV (2.2%), a wider cell (where the site was the same) by 0.02 eV (1.0%), and more held layers by 0.08 eV (4.1%), where the percentages are of those energies' mean size.", "method": "Plane-wave PAW DFT in our DFT code. rev-vdW-DF2 made the structures and vibrations, from starts that learned potentials proposed, and r²SCAN+rVV10, optB88-vdW and RPBE are single points on those structures. optB88-vdW is close kin to rev-vdW-DF2, so their agreement shows little, and RPBE has no dispersion, so it binds large fragments too weakly. A star marks what is adsorbed. Each fragment is alone in its cell on a clean face, where a film that grows is crowded and rough. Energies are electronic, with no zero-point energy unless they say so. The slab is Al32Ir32, with its lowest 32 atoms held, in a cell of 1.02 nm² by 22.5 Å, with a dipole correction. Its k-mesh is 2×2 shifted for structures and 3×3 for energies, which are extrapolated from a Gaussian smearing of 0.2 eV. Each energy had a search for lower electronic states. rev-vdW-DF2's also tested for a magnet, and the other methods have spin only where it found one. Wavenumbers are with the slab held still, so by the reduced mass the stretch of a bond to one of its atoms is too low, by up to about half where that atom is much the lighter. Reactants and products are each at their lowest found, and apart, from runs that aren't among those timed here. Atoms count as bonded within 1.22 times the sum of their covalent radii plus 0.1 Å, and hollows of different stacking aren't told apart.", "search": "The learned potential PET-MAD began 18 scans and 40 guesses with the bonds half made, and refined the lowest, which it also tried at 24 other places. Another learned potential climbed from 32 copies of the lowest tops. DFT tried 2 of the lowest paths, and a lower one may exist. Moves between sites and conformers are taken to be faster than the step. One calculator jumped between all these structures, which is the likely cause of any warning on its trajectory's energy.", "known_errors": ["Against 15 barriers of small molecules on Ru, Rh, Ir and NiAl, derived from measurements (three are those of functionals that match molecular beams, one of them RPBE), the mean absolute error was 0.41 eV (46% of the mean size) in rev-vdW-DF2, 0.50 (55%) in r²SCAN+rVV10, 0.35 (39%) in optB88-vdW and 0.16 (18%) in RPBE. On average rev-vdW-DF2 put the 7 from the gas 0.56 eV (77%) too low, the 5 splittings on the surface 0.29 eV (31%) too low and the 3 recombinations 0.28 eV (22%) too high. In rev-vdW-DF2, 29 differences between them of over 0.2 eV (0.87 on average) were 58% off, and 86% had the right sign. So rev-vdW-DF2 missed our pass mark (0.2 eV and 25%, with differences under 50% off and 85% right in sign). RPBE met it. Trends between faces are barely tested. No measured case had a halogen, a precursor or a large ligand, or was on Mo or a silicide.", "A random 162 steps were searched again on PET-MAD alone, about three times as hard and from another seed. In rev-vdW-DF2 its top was over 0.1 eV lower (about 14% of a typical barrier) in 24, and that much higher in 11. Only 10 of the lower ones were converged saddles that lead to the products, and those were at most 0.5 eV lower.", "As a test of the program alone, VASP made r²SCAN+rVV10 single points on the same structures for 1099 steps of smaller fragments without spin. Its barriers differed from our DFT code's by a mean 0.004 eV (0.6% of their mean size), and by at most 0.03."], "outcome": "The top is a saddle that was converged on DFT's forces, with a negative curvature along its mode. DFT relaxations from its two sides gave the structures before and after it. Those could stop at 0.05 eV/Å, so either may be a shelf and no true minimum.", "top_above_the_reactants_eV": {"rev-vdW-DF2": 0.48, "r²SCAN+rVV10": 0.54, "optB88-vdW": 0.41, "RPBE": 0.62, "range": "0.21 eV, 41% of their mean size (0.13 eV without RPBE)"}, "reaction_energy_eV": {"rev-vdW-DF2": -0.52, "r²SCAN+rVV10": -0.55, "optB88-vdW": -0.64, "RPBE": -0.5, "range": "0.14 eV, 25% of their mean size (0.12 eV without RPBE)", "signs": "agree"}, "rates": {"about": "By transition-state theory, at kT/h over the highest in free energy of the top and the two sides, with no tunnelling, diffusion or count of equivalent paths. Where two fragments meet, a constant is per site, and is to be multiplied by both coverages. The adsorbate's atoms vibrate harmonically on a rigid slab, with imaginary modes and those under 50 cm⁻¹ raised to that, which understates the entropy of what is loosely bound.", "°C": [200, 300, 400], "forward": {"rev-vdW-DF2_zero_point_change_to_the_top_eV": -0.04, "rev-vdW-DF2_prefactor_over_the_top_at_300_°C_per_s": "3.8e+12", "log10_rate_constant_per_s": {"rev-vdW-DF2": [7.9, 8.7, 9.3], "r²SCAN+rVV10": [7.2, 8.2, 8.9], "optB88-vdW": [8.5, 9.3, 9.8], "RPBE": [6.3, 7.4, 8.2], "range": [2.2, 1.9, 1.6], "range_without_RPBE": [1.3, 1.1, 0.9]}}, "backward": {"rev-vdW-DF2_zero_point_change_to_the_top_eV": -0.01, "rev-vdW-DF2_prefactor_over_the_top_at_300_°C_per_s": "1.3e+12", "log10_rate_constant_per_s": {"rev-vdW-DF2": [1.5, 3.4, 4.7], "r²SCAN+rVV10": [0.6, 2.6, 4.0], "optB88-vdW": [0.9, 2.9, 4.3], "RPBE": [0.2, 2.3, 3.8], "range": [1.3, 1.1, 0.9], "range_without_RPBE": [0.9, 0.8, 0.7]}}}, "in_rev-vdW-DF2": {"apart": {"CH3CCHC(CH3)O*": "C to 1 Ir (×3); O to 1 Al", "CH3CCHCCH3*": "C to 1 Ir (×2)", "O*": "O to 2 Al and 1 Ir"}, "along_the_path": {"before": {"eV_against_the_top_on_the_structures_mesh": -0.12, "parting_C8–O13_Å": 1.44, "bonded": "C to 1 Ir (×2); O to 2 Al and 1 Ir"}, "top": {"eV_against_the_top_on_the_structures_mesh": 0.0, "parting_C8–O13_Å": 1.75, "bonded": "C to 1 Ir (×2); O to 2 Al and 1 Ir"}, "after": {"eV_against_the_top_on_the_structures_mesh": -0.6, "parting_C8–O13_Å": 2.76, "bonded": "C to 1 Ir (×2); O to 2 Al and 1 Ir"}}, "at_the_top": {"bonds_to_the_slab_Å": {"C5–Ir(s)": [2.06], "C8–Ir(s)": [2.08], "O13–Al(s)": [1.94, 1.97], "O13–Ir(s)": [2.19]}, "own_bonds_Å": {"C1–C5": 1.51, "C5–C6": 1.37, "C6–C8": 1.44, "C8–C9": 1.5, "C8–O13": 1.75}, "bader_charge_e": -1.3, "bader_charges_e": {"C1": 0.02, "C5": -0.18, "C6": -0.04, "C8": 0.03, "C9": 0.03, "O13": -1.23}, "work_function_eV": {"clean": 5.22, "with_it": 4.52}, "d_band_centre_of_the_bonded_atoms_when_clean_eV": -1.69, "largest_move_of_a_slab_atom_Å": 0.14, "wavenumbers_cm-1": "351i 58 132 141 155 221 239 272 285 364 391 413 435 494 553 576 779 932 973 983 1000 1036 1108 1207 1285 1345 1347 1406 1407 1412 1413 1485 2901 2909 2955 2972 2974 2980 2992", "structure_Å": "C1 0.00 0.00 2.84; H2 1.05 0.23 2.61; H3 -0.54 0.95 2.70; H4 -0.09 -0.29 3.90; C5 -0.56 -1.06 1.91; C6 -1.26 -2.07 2.51; H7 -1.34 -2.07 3.61; C8 -1.89 -3.20 1.87; C9 -2.70 -4.09 2.77; H10 -3.65 -3.58 3.01; H11 -2.96 -5.04 2.29; H12 -2.17 -4.28 3.71; O13 -0.66 -4.24 1.17; Ir(s) -0.25 -0.93 -0.11; Ir(s) -2.07 -3.26 -0.20; Al(s) -1.05 -5.81 0.06; Al(s) 0.70 -3.38 0.09"}}, "run_times": ["a search for a fragment's poses with the learned potential PET-MAD (77 atoms): 722 s on 16 vCPUs (Intel Xeon).", "a search for a step's saddles with the learned potential PET-MAD (77 atoms): 839 s on 16 vCPUs (AMD EPYC).", "rev-vdW-DF2 search for a saddle and its ends in our DFT code, with the learned potential PET-MAD choosing the steps (77 atoms): 333 s on 16 vCPUs (AMD EPYC).", "rev-vdW-DF2 relaxation of a slab in our DFT code (64 atoms): 18 s on 16 vCPUs (AMD EPYC).", "rev-vdW-DF2 single point on a slab in our DFT code, with a search for lower electronic states, 3 runs (64 to 77 atoms): 18 to 173 s each on 16 vCPUs (AMD EPYC).", "r²SCAN+rVV10 single point on a slab in our DFT code, with a search for lower electronic states, 2 runs (64 to 77 atoms): 67 to 104 s each on 16 vCPUs (AMD EPYC).", "optB88-vdW single point on a slab in our DFT code, with a search for lower electronic states, 2 runs (64 to 77 atoms): 24 to 38 s each on 16 vCPUs (AMD EPYC).", "RPBE single point on a slab in our DFT code, with a search for lower electronic states, 2 runs (64 to 77 atoms): 18 to 61 s each on 16 vCPUs (AMD EPYC, Intel Xeon).", "searches for saddles and their ends with a learned potential, and not DFT (77 atoms): 6 s on one shared H100.", "rev-vdW-DF2 force constants of an adsorbate by finite differences in our DFT code, 3 runs (77 atoms): 260 to 508 s each on 16 vCPUs (AMD EPYC, Intel Xeon)."]}